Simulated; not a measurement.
{"formula": "Na2CdThS4", "space_group": "P2/m", "property": "orbital make-up of the electronic states", "method": {"name": "r²SCAN, with Löwdin's projections of the states", "program": "our DFT code", "known_error": "In our tests on 61 crystals, our DFT code and VASP agreed within 0.05 eV on a centre and 1 point on a share nine times in ten, but another choice of orbitals often changes a share by 10 to 60% of itself, and typically moves a centre by 0.1 eV, or by 0.3 for an early metal's d and 0.7 for a metal's p."}, "notes": ["Our DFT code projects the states on free atoms' orbitals, made orthogonal by Löwdin's method, and our own script averages over energy, so counts and shares are approximate.", "A shell's centre is the mean energy of the middle 80% of its filled states, over all its element's atoms, and its marks are the means around their 10% and 90% points. Its count includes its share of the bonds, so a formally empty shell has one too.", "In our tests against measurement (in arXiv:1505.05245 and arXiv:2007.11150), r²SCAN put the d states of Zn and Cd 1.6 to 3.2 eV too high.", "The shares of the highest filled and the lowest empty state are means over any states that are degenerate with them. Those within 0.3 eV can differ, since a flatter band nearby can outweigh that state.", "In reality the 5f states of Th are much changed by spin–orbit coupling and by correlation, which are left out, so their figures are only a rough guide.", "The rest of the states lies in shells that aren't named, such as most elements' outer s, or in no orbital, as between the atoms. Most metals' empty p shells aren't projected on, so their neighbours' counts and shares take in part of that weight.", "The d shell of Th is wide enough to take in part of the neighbours' states, so its weight in the filled states can be too high.", "The f shell of Th is empty in the free atom, so its count is mixed in from other states, and its weight in the filled states depends much on the projection.", "r²SCAN puts the empty f levels of Th too low, so their share of the lowest empty states can be too high.", "These states are calculated without spin–orbit coupling, which would split Th 5f and Th 6d.", "The remaining notes are on the crystal's structure and ground state.", "The gap in r²SCAN is typically 20 to 30% too narrow, by our tests."], "structure": {"cell": {"a": 6.818, "b": 4.068, "c": 7.103, "beta": 109.7}, "sites": [["Na", "1a", 0, 0, 0], ["Na", "1e", 0.5, 0.5, 0], ["Cd", "1f", 0, 0.5, 0.5], ["Th", "1g", 0.5, 0, 0.5], ["S", "2m", 0.2372, 0, 0.7246], ["S", "2n", 0.2606, 0.5, 0.2603]], "relaxed_in": "r²SCAN", "starting_structure": "a calculated one from the Alexandria database"}, "values": {"filled_shells": {"Cd 4d": {"electrons_per_atom": 10.0, "centre_eV": -7.48, "lower_mark_eV": -7.6, "upper_mark_eV": -7.3}, "Th 6d": {"electrons_per_atom": 2.2, "centre_eV": null, "lower_mark_eV": null, "upper_mark_eV": -1.3}, "Th 5f": {"electrons_per_atom": 0.7, "centre_eV": -1.29, "lower_mark_eV": -4.8, "upper_mark_eV": -0.5}, "S 3p": {"electrons_per_atom": 4.9, "centre_eV": -1.66, "lower_mark_eV": -3.2, "upper_mark_eV": -0.5}}, "shares_within_0.3_eV_of_the_valence_band_top_percent": {"S 3p": 90, "Th 6d": 3, "Cd 4d": 3, "Th 5f": 2, "the rest": 2}, "shares_within_0.3_eV_of_the_conduction_band_bottom_percent": {"Th 6d": 68, "S 3p": 10, "Th 5f": 7, "the rest": 14}, "shares_of_the_highest_filled_state_percent": {"S 3p": 92, "Th 5f": 4, "Cd 4d": 3, "the rest": 1}, "shares_of_the_lowest_empty_state_percent": {"Th 6d": 72, "S 3p": 10, "the rest": 18}}, "ground_state": {"method": "r²SCAN", "program": "our DFT code", "energy_above_hull_meV_per_atom": 41, "magnetic_order": "none"}, "notes_on_the_results": {"notes": ["Part of Th 6d lies far down, among the s bands, which pull its lower mark down to −11.6 eV, and can pull its centre too, which comes out at −3.75 eV, so neither is given as a value.", "Energies are from the valence-band top, and states are counted down to −12 eV, or −17 for Cd 4d, Th 6d and S 3p. A shell may have gaps between its marks, so its centre is a mean and needn't be a level. Weight in a distant band can pull a mark far out, and the centre too."]}, "run_times": {"this_property": ["Our DFT code, r²SCAN single point with density of states (8 atoms, 96 k-points, 1,134-point k-mesh for the density of states): 17 s on 16 vCPUs (Intel Xeon)."]}}